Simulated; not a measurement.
{"formula": "NaOsOCl4", "space_group": "C2/m", "property": "band gap", "method": {"name": "HSE06, without phonons or spin–orbit coupling", "program": "dft", "known_error": "In our one test on a magnet of a 4d or 5d metal HSE06's gap was about 2 eV wider than the measured one, and in 44 magnetic insulators of 3d metals it missed by 0.7 eV on average."}, "notes": ["Whether the gap is direct is judged in the zone of the magnetic cell, which is twice as large as the crystal's primitive cell and folds its bands.", "Spin–orbit coupling, which is left out, may change this gap.", "The remaining notes are on the crystal's structure and ground state.", "The magnetic orders were compared without spin–orbit coupling, which is strong on Os, and can change which is lowest.", "r²SCAN+rVV10 can choose the wrong magnetic order, or give one to a crystal that really has none."], "values": {"band_gap_eV": 1.47, "gap_type": "indirect", "least_direct_gap_eV": 1.52, "band_gap_with_spin_orbit_eV": null}, "structure": {"cell": {"a": 12.19, "b": 3.709, "c": 6.733, "beta": 107.04}, "sites": [["Na", "2a", 0, 0, 0], ["Os", "2d", 0, 0.5, 0.5], ["O", "2c", 0, 0, 0.5], ["Cl", "4i", 0.3573, 0, 0.1807], ["Cl", "4i", 0.364, 0, 0.6828]], "relaxed_in": "r²SCAN+rVV10", "starting_structure": "a guess, made by putting other elements into another crystal's structure, and relaxing or resizing it with learned potentials"}, "ground_state": {"method": "r²SCAN+rVV10", "program": "dft", "energy_above_hull_meV_per_atom": 0, "band_gap_eV": 0.4, "band_gap_with_spin_orbit_eV": 0.32, "magnetic_order": "antiferromagnetic"}, "notes_on_the_results": {"notes": ["HSE06 with spin–orbit coupling isn't set up here for magnets. The change that the coupling makes in r²SCAN+rVV10 would leave a gap of 1.39 eV, but what it does to this partly filled shell there needn't hold in HSE06."]}, "run_times": {"this_property": ["HSE06 single point with band energies (14 atoms, 36 k-points, bands at 8 k-points, spin-polarised): 38 s on 16 vCPUs (AMD EPYC)."]}}